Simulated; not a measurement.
{"formula": "BaSr2GaO4F", "space_group": "I4/mcm", "property": "point defect", "of": {"defect": "F vacancy"}, "method": {"name": "r²SCAN supercell at one k-point, searched from several starting structures in PBEsol, corrected for its size, and set against HSE06's band edges", "program": "VASP 6.6.1, with our DFT code for the band edges and the permittivity, and pydefect 0.10.1 for the correction", "known_error": "Seven anion vacancies' levels were 0.6 eV from measured ones on average; formation energies were 0.5 eV off for Schottky and Frenkel pairs, nearly all in halides, and a like calculation of neutral oxygen vacancies was 0.8 eV off."}, "notes": ["Charges from +1 to −1 were calculated, in a supercell of 72 atoms whose images lie 9.8 Å apart. There, at one mean-value k-point, away from Γ, VASP relaxed five defect structures with PBEsol, and then, with r²SCAN, the best at each charge that the defect held. A relaxation stops, often at its first step in the second functional, once it is predicted to gain under 4 meV more in the first or 8 meV in the second, and that gain is counted. One that runs out of steps may have up to 50 meV left. The size correction (after Kumagai and Oba) uses a static permittivity of 13.5 to 14.7 by axis.", "The remaining notes are on the crystal's structure and ground state.", "The gap in r²SCAN is typically 20 to 30% too narrow, by our tests."], "caution": "Some of these results are doubtful; see the notes after them.", "values": {"host_band_gap_eV": 5.73, "stable_charges": [1, 0, -1], "transition_levels": [{"charges": "+1/0", "above_valence_band_eV": 3.64, "below_conduction_band_eV": 2.09}, {"charges": "0/-1", "above_valence_band_eV": 5.06, "below_conduction_band_eV": 0.67}], "formation_energy_with_fermi_level_at_valence_band_top_eV": {"+1": -2.61, "0": 1.03, "-1": 6.09}, "formation_energy_with_fermi_level_in_mid_gap_eV": 0.26, "growth_for_these_energies": {"favours_the_defect": "most", "chemical_potentials_from_elements_at_0_K_eV": {"F": -5.89}, "in_equilibrium_with": ["solid BaGa₄ from the Materials Project", "solid SrO from the Materials Project", "solid Ba₄Ga₂O₇ from the Materials Project", "solid Ba₃Ga₄O₉ from the Materials Project"]}, "opposite_growth": {"chemical_potentials_from_elements_at_0_K_eV": {"F": -3.76}, "in_equilibrium_with": ["O₂ gas at 1000 K and 1 bar", "solid BaF₂ from the Materials Project", "solid SrF₂ from the Materials Project", "solid BaGa₂O₄ (structure by analogy)"], "adds_to_formation_energy_eV": 2.12}, "unpaired_electrons": {"+1": 0, "0": 1, "-1": 0}, "capture_of_a_carrier": {"charge_before": 0, "captures": "hole", "zero_phonon_line_eV": 3.64, "relaxation_energy_eV": 0.96, "mean_phonon_energy_meV": 41, "huang_rhys_factor": 23.2, "classical_barrier_to_nonradiative_capture_eV": 1.87, "emission_peak_if_radiative_eV": 2.68, "emission_width_at_300_K_eV": 0.58}}, "structure": {"cell": {"a": 6.904, "c": 11.427}, "sites": [["Ba", "4a", 0, 0, 0.25], ["Sr", "8h", 0.1676, 0.6676, 0], ["Ga", "4b", 0, 0.5, 0.25], ["O", "16l", 0.1432, 0.6432, 0.3577], ["F", "4c", 0, 0, 0]], "relaxed_in": "r²SCAN", "starting_structure": "a calculated one from the Materials Cloud three-dimensional crystals database, as copied in the data set Massive Atomic Diversity"}, "ground_state": {"method": "r²SCAN", "program": "our DFT code", "energy_above_hull_meV_per_atom": 0, "magnetic_order": "none"}, "notes_on_the_results": {"notes": ["Aligned by the mean electrostatic potential, HSE06's valence-band top lies 0.79 eV below r²SCAN's, and its conduction-band bottom 0.20 eV above r²SCAN's, whose gap is 4.75 eV with the supercell's settings. Unless it is said below, a deep level stays put while those edges move, so its depth changes by that edge's shift.", "At a charge of +1, its 4 nearest Sr (at first 2.57 Å away) move about 0.1 Å outwards, its 2 nearest Ba (at first 2.86 Å away) move about 0.1 Å outwards, and its 8 nearest O (at first 3.11 Å away) move about 0.1 Å inwards. At a charge of 0, with one unpaired electron and 79% of the atoms' spin on two Ba and four Sr, its 4 nearest Sr (at first 2.57 Å away) move by under 0.05 Å on average, its 2 nearest Ba (at first 2.86 Å away) move by under 0.05 Å on average, and its 8 nearest O (at first 3.11 Å away) move by under 0.05 Å on average. At a charge of −1, its 4 nearest Sr (at first 2.57 Å away) move about 0.05 Å inwards, its 2 nearest Ba (at first 2.86 Å away) move about 0.05 Å inwards, and its 8 nearest O (at first 3.11 Å away) move about 0.05 Å outwards.", "At a charge of 0 the defect can capture a hole from the valence-band top, which frees 3.64 eV. The atoms then move, by 2.8 amu^½ Å in mass-weighted distance, and give 0.96 eV to phonons, so the emission peaks at 2.68 eV. Of that relaxation, 0.41 eV is the correction for the cell's size, mostly for the ions' polarisation beyond it. The motion and its forces are only those within the cell. By the forces that set off that motion, the phonons' mean energy is 41 meV, and so the Huang–Rhys factor is 23. That makes the band 0.47 eV wide at half its height in the cold, and 0.58 eV at 300 K. The two states' parabolas cross 1.9 eV up, which is the classical barrier to capture without light. Any error in HSE06's gap passes into these energies. Stiff modes rule the phonons' mean energy, so the Huang–Rhys factor is a lower bound. The hole is taken from its band's edge, though by this method it first traps itself in this crystal, by 0.75 eV, which would lower the zero-phonon line by as much. In our tests in GaN, this method's emission peaks were 0.15 to 0.9 eV too low.", "F₂ and O₂ are taken as no richer than at 1000 K and 1 bar, and all else is at 0 K. With the Fermi level less than 2.61 eV above the valence-band top its energy is below zero, so it would form until it had pushed the Fermi level back.", "HSE06 often makes so wide a gap too narrow, by a few tenths of an eV or, in the widest, by over 2 eV, so levels may lie further from one edge or both than is given, and one just inside the true gap may be missed. The edges' error also passes into the formation energies of charged states, and of those with a shallow or localised carrier."]}, "run_times": {"this_property": ["Our DFT code, r²SCAN single point (18 atoms, 32 k-points): 5 s on 4 vCPUs (Intel Xeon 6975P-C).", "Our DFT code, HSE06 single point with band energies (18 atoms, 3×3×3 k-mesh, bands at 1 k-point): 40 s on 16 vCPUs (AMD EPYC).", "Our DFT code, r²SCAN single point with band energies (18 atoms, 75 k-points, bands at 4 k-points): 12 s on 4 vCPUs (AMD EPYC).", "Our DFT code, r²SCAN DFPT Γ-point phonons, permittivity and Born charges with their ground state (18 atoms, 32 k-points, further k-points of its own for the field's response): 28 s on 16 vCPUs (AMD EPYC).", "pydefect, finite-size charge corrections, 7 runs: 2 to 3 s each on 4 vCPUs, summing to 16 s.", "Its runs, timed or not, include those on the perfect crystal, and any on an element, but not those behind its hull of competing phases."]}}